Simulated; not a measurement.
{"formula": "TaNbW4Mo2", "space_group": "P-4m2", "property": "electric field gradients and quadrupole couplings", "method": {"name": "r²SCAN", "program": "dft", "known_error": "In our tests on 74 crystals, 83 quadrupole couplings of various elements lay typically 10% from the measured ones, and within 25% four times in five, though small ones can be far off."}, "notes": ["The gradients are for atoms at rest. Vzz is the tensor's principal value of largest size. A coupling is the size of eQVzz/h, for the isotope's tabulated quadrupole moment Q (Stone, IAEA, INDC(NDS)-0833, 2021). A site's number counts its element's sites in the structure's order.", "Spin–orbit coupling is left out, which can move the gradients at and beside Ta and W. In our tests it moved some heavy elements' by next to nothing, and Bi's in Bi₂Se₃ by over half.", "We haven't compared a gradient at W1, W2 and W3 with measurement, so the known error doesn't cover it."], "caution": "Some of these results are doubtful; see the notes after them.", "structure": {"cell": {"a": 4.513, "c": 6.378}, "sites": [["Ta", "1a", 0, 0, 0], ["Nb", "1c", 0.5, 0.5, 0.5], ["W", "1b", 0.5, 0.5, 0], ["W", "1d", 0, 0, 0.5], ["W", "2g", 0, 0.5, 0.2504], ["Mo", "2g", 0, 0.5, 0.7497]], "relaxed_in": "r²SCAN", "starting_structure": "a calculated one from the Open Quantum Materials Database"}, "values": {"sites": {"Ta": {"Vzz_1e21_V_per_m2": -1.03, "asymmetry": 0.0, "isotope": "181Ta", "quadrupole_coupling_size_MHz": 79.3, "highest_NQR_line_MHz": 17.0}, "Nb": {"Vzz_1e21_V_per_m2": 0.29, "asymmetry": 0.0, "Vzz_axis": "along c", "isotope": "93Nb", "quadrupole_coupling_size_MHz": 2.26, "highest_NQR_line_MHz": 0.376}, "W1": {"Vzz_1e21_V_per_m2": -0.56, "asymmetry": 0.0}, "W2": {"Vzz_1e21_V_per_m2": 0.39, "asymmetry": 0.0}, "W3": {"Vzz_1e21_V_per_m2": 1.8, "asymmetry": 0.92}, "Mo": {"Vzz_1e21_V_per_m2": 0.8, "asymmetry": 0.89, "isotope": "95Mo", "quadrupole_coupling_size_MHz": 0.425, "highest_NQR_line_MHz": 0.114}}}, "ground_state": {"method": "r²SCAN", "program": "dft", "energy_above_hull_meV_per_atom": 6, "magnetic_order": "none"}, "notes_on_the_results": {"notes": ["At Nb, a coarser mesh of k-points changes the gradient by 8%.", "By Löwdin's projections, Nb's d orbitals hold 4.35 electrons, and dxy + dx²−y² − (dxz + dyz)/2 − dz² is 0.00, with z along the axis of Vzz. These counts move charge from anions to cations, so they compare only between sites with like neighbours, and to about 0.03 electron. A positive imbalance makes Vzz more positive, but uneven p orbitals, which aren't counted, often outweigh it.", "At Ta, W1, W2, W3 and Mo, a coarser mesh of k-points may change the gradient by up to a quarter, or by 0.04 × 10²¹ V/m² where it is small.", "Where the asymmetry is near 1, Vzz's sign and axis say little."]}, "run_times": {"this_property": ["r²SCAN single point with electric field gradients (8 atoms, 2,916 k-points): 21 s on 16 vCPUs (AMD EPYC).", "r²SCAN single point with electric field gradients (8 atoms, 1,372 k-points): 38 s on 4 vCPUs (AMD EPYC).", "r²SCAN single point (8 atoms, 640 k-points): 28 s on 4 vCPUs (AMD EPYC).", "Together these used 10 vCPU-minutes."]}}